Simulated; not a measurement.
{"formula": "Sr2NiAs3", "space_group": "Fmmm", "property": "Bader charges", "method": {"name": "r²SCAN, with Bader's analysis of the density", "program": "our DFT code", "known_error": "In our tests on over 100 crystals, our DFT code's and VASP's mean charges of an element differed by 0.01 e in the median, and by about 0.3 e at most, in perchlorates, where our DFT code's match a calculation with all the electrons."}, "notes": ["Sites are numbered by element in the order of the structure's list, and are given only where an element's atoms differ by 0.05 e or more.", "A Bader charge is not an oxidation state: in a salt it's usually smaller, and in an alloy it also counts how the atoms share the space.", "Our own script averages the atoms' charges, and gives any maximum of the density on a bond between two like atoms of a non-metal or metalloid to those atoms.", "Electrons between the atoms, as in an electride, count as an atom's unless the density has a maximum there."], "structure": {"cell": {"a": 8.849, "b": 9.21, "c": 14.075}, "sites": [["Sr", "8f", 0.25, 0.25, 0.25], ["Sr", "8g", 0.2328, 0, 0], ["Ni", "8i", 0, 0, 0.3271], ["As", "8i", 0, 0, 0.1665], ["As", "16m", 0, 0.2091, 0.4129]], "relaxed_in": "r²SCAN", "starting_structure": "a calculated one from the Alexandria database"}, "values": {"mean_charges_e": {"Sr": 1.43, "Ni": -0.29, "As": -0.86}, "charges_of_unlike_sites_e": {"As1": -0.95, "As2": -0.81}, "mean_basin_volumes_Å3": {"Sr": 19.3, "Ni": 18.5, "As": 28.7}}, "ground_state": {"method": "r²SCAN", "program": "our DFT code", "energy_above_hull_meV_per_atom": 108, "magnetic_order": "none"}, "run_times": {"this_property": ["Our DFT code, r²SCAN single point with Bader charges (12 atoms, 360 k-points): 33 s on 16 vCPUs (Intel Xeon)."]}}